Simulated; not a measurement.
{"formula": "BeSiSb2", "space_group": "I-42d", "property": "second-order optical susceptibility", "method": {"name": "r²SCAN perturbation theory to third order, for the electrons at low frequency with the ions held, on the structure from r²SCAN+rVV10", "program": "The DFT code, with our own scripts for the figures over directions", "known_error": "In our tests on CdTe, ZnGeP₂, GaAs and ZnO, whose gaps in r²SCAN are under 1.5 eV, the largest entries were 1.2, 1.2, 1.35 and 3.2 times those measured with infrared light (ZnO's by Zu et al., arXiv:2304.14532), and a smaller entry was far rougher."}, "notes": ["The response has local fields but no excitons, and keeps r²SCAN's own gap, which is about 0.6 eV on its k-mesh, though a mesh can miss the band edges.", "d is half of χ⁽²⁾, in Voigt's notation with x, y and z along a, b and c. Symmetry, and Kleinman's at low frequency, gives the entries that aren't listed, and all change sign in the inverted crystal.", "A powder's d is Kurtz and Perry's root mean square over orientations, which ignores phase matching. The largest d is a size, without its sign.", "Miller's ratio is the powder's d over the cube of the mean linear susceptibility.", "A direction in square brackets is a lattice vector's.", "The values leave out spin–orbit coupling.", "The remaining notes are on the crystal's structure and ground state.", "Without spin–orbit coupling, a narrow gap in r²SCAN+rVV10 of a compound of Sb, Te, Hg or Tl can be too wide as well as too narrow.", "With spin–orbit coupling a gap in r²SCAN+rVV10 is usually too narrow, so it needn't be nearer the real one than the gap without."], "values": {"powder_d_pm_per_V": 42.3, "largest_d_with_pump_and_harmonic_polarised_alike_pm_per_V": 57.8, "light_polarised_for_that_d": "along [221]", "d_pm_per_V": {"d14": 50.0}, "refractive_indices_for_light_polarised": {"across c": 3.487, "along c": 3.472}, "miller_ratio_pm_per_V": 0.031}, "structure": {"cell": {"a": 5.795, "c": 11.588}, "sites": [["Be", "4a", 0, 0, 0], ["Si", "4b", 0, 0, 0.5], ["Sb", "8d", 0.2283, 0.25, 0.125]], "relaxed_in": "r²SCAN+rVV10", "starting_structure": "a calculated one from the Alexandria database"}, "ground_state": {"method": "r²SCAN+rVV10", "program": "dft", "energy_above_hull_meV_per_atom": 39, "magnetic_order": "none"}, "run_times": {"this_property": ["r²SCAN DFPT Raman tensors and χ⁽²⁾ with their ground state (8 atoms, 4×4×4 k-mesh, 11×11×11 k-mesh for the density and further k-points of its own for the field's response): 4.4 min on 16 vCPUs (AMD EPYC)."]}}